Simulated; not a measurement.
{"step": "Si–H → bare Si + H in a nearby bond, in a cell of charge +1", "site": "a dangling bond on Si, backed by two Si and one Ge", "place": "0.8 Å into the Si₀.₇₅Ge₀.₂₅ from interface 2, strained Si₀.₇₅Ge₀.₂₅(110) under SiO₂", "stack": "SiO₂ on strained Si₀.₇₅Ge₀.₂₅(110)", "series": ["H that leaves one passivated site, to end in a nearby bond (at H125, a dangling bond on Si, backed by two Si and one Ge) in a stack of SiO₂ on strained Si₀.₇₅Ge₀.₂₅(110), by the charge", "the step X–H → bare X + H in a nearby bond, in a cell of charge +1 (X is the site's own atom), at the dangling bonds in a stack of SiO₂ on strained Si₀.₇₅Ge₀.₂₅(110)"], "model": "The clean cell has 231 atoms and is 10.9 × 11.5 Å in the plane. It repeats 19 Å of Si₀.₇₅Ge₀.₂₅ and 12 Å of amorphous SiO₂, with no vacuum. In the plane the Si₀.₇₅Ge₀.₂₅ has r²SCAN's lattice constant of Si (a = 5.444 Å). The alloy has its share of Ge in each plane, at random, but its atoms that bond to the film's anions are all Si, and so are those that bear H. Its band edges are those of a 16-atom cell, which in r²SCAN lay within 0.06 eV (about 10% of the gap) of the mean of six random 64-atom ones. The film is one small, fully bonded network of about 2.3 g/cm³, which stands in for the glass. The channel's atoms with one, two and three bonds to O number 10, 1 and 0 at interface 1, and 10, 0 and 0 at interface 2. The cell has the bonds of a model of SiO₂ on Si(110). That is one of 48 networks that were annealed by switching bonds under a model of springs, with six H atoms on chosen sorts of site. The learned potential PET-MAD relaxed the lowest, and r²SCAN chose among eight for a low energy, a clean gap, a small field in the channel and a usual density. The cell was aged until 47 anneals and pushes with PET-MAD proposed nothing that r²SCAN put 0.01 eV lower. r²SCAN then relaxed its atoms and its period. A real interface has many local structures, and this is only one.", "method": "Plane-wave PAW DFT in our DFT code, with waves that fade out about a cutoff of 510 eV and end at 561, the one k-point (¼, ¼, ¼) and 0.01 eV of Gaussian smearing. A model of springs sketched routes for this step, with its possible partners and the sides from which they meet. A learned potential followed those, and proposed 4 routes. The meta-GGA r²SCAN took a single point at each one's top, and relaxed the ends of each, with all atoms free in a fixed lattice. It ran a climbing-image nudged elastic band of five inner images on 2 of them, and the one with about the lowest top is given, with a preference for the named bonds and for low ends. The screened hybrid HSE06 then relaxed that route's ends and band again. The values in the double range-separated hybrid HISS are single points on HSE06's structures. A charge's periodic images are removed by this study's own solution of Komsa and Pasquarello's model for layered dielectrics. A band edge is the bulk's in the same functional, lined up by the potential in its layer. Every functional's start, top and end were solved with a search for lower electronic states. This is one step at one site of one model, and another mechanism can be lower. The energies have no vibrations, tunnelling or temperature.", "known_errors": "Against 10 measured activation energies of H₂'s reaction with dangling bonds and of the H's loss, with zero-point terms, HSE06 was 0.35 eV off on average (16% of their size). That missed our marks, but beat predicting no change between like cases. The others' mean misses were: HISS 0.36 eV (17%), r²SCAN 0.39 eV (18%). At the Si and Ge of a channel, its barriers counted from H₂ in the gas were on average 0.33 eV too low (21%), and its energies to free an H atom 0.48 eV too high (18%). Some of the measured barriers count from H₂ dissolved in the oxide, which could move that first error by 0.1 eV (6%) either way. Those are all in Si, SiGe, SiC or SiO₂, and no other material's, passivant's or step's energy was checked. In 162 cases drawn at random, a wider search from another seed found a top over 0.1 eV lower in r²SCAN for 11, by up to 1.05 eV (65% of its barrier). In 124 cases, VASP's r²SCAN barrier on the same structures differed by 0.01 eV on average (0.9%).", "notes": ["In HSE06 the program warned that an end may lie above its minimum, which would make the barrier from it too low.", "In HSE06 the path passes a well of at least 1.55 eV, which may come from a detour of the band, and only one of its tops was climbed.", "In r²SCAN another route's end, with the products placed otherwise, lies 0.05 eV under this one's, so the barrier from there is that much higher.", "In HSE06, HISS and r²SCAN the start has a hole in the stack's own bands, or on atoms further from the site. Its energy then may depend on this thin cell, so no barrier or reaction energy uses it."], "conventions": "The reaction energy is the end's less the start's. Each is this route's own local minimum, with the reactants or the products side by side, and their lowest form can lie well under it. Atoms keep their numbers in the clean stack, but for added ones and the site's own H, which follow those, and z runs across the layers. Each near atom is given in one periodic image, so a bond may cross the cell's edge. An IAO charge is an atom's charge in our DFT code's intrinsic atomic orbitals. This thin cell's gap is wider than the bulk's, so it can hold a carrier on atoms that it would leave in a thick layer.", "bonds_in_HSE06": {"broken": ["Si2–H232", "Si10–Si12"], "formed": ["Si10–H232", "Si12–H232"]}, "reverse_barrier_eV": {"HSE06": 0.6, "HISS": 0.75, "r²SCAN": 0.58}, "eV over the neutral passivated site alone and a hole at the valence edge of Si₀.₇₅Ge₀.₂₅": {"top": {"HSE06": 2.46, "HISS": 2.52, "r²SCAN": 2.55}, "end": {"HSE06": 1.85, "HISS": 1.77, "r²SCAN": 1.97}}, "paths": {"HSE06": {"distance_along_it_angstrom": [0.0, 1.34, 2.13, 3.8, 5.09, 6.23, 7.57], "uncorrected_energy_eV": [0.0, 1.28, 1.59, 0.05, 1.18, 2.02, 1.4], "lengths_angstrom": {"Si2–H232": [1.48, 1.5, 1.58, 1.48, 1.49, 1.95, 2.88], "Si10–Si12": [2.34, 2.34, 2.33, 2.34, 2.35, 2.47, 3.0], "Si10–H232": [3.09, 2.03, 1.65, 2.95, 2.09, 1.57, 1.58], "Si12–H232": [4.14, 3.05, 2.82, 3.92, 3.03, 2.09, 1.6]}}, "r²SCAN": {"distance_along_it_angstrom": [0.0, 0.68, 1.35, 1.97, 2.65, 3.26, 3.95], "uncorrected_energy_eV": [0.0, 0.23, 1.02, 1.72, 2.08, 1.66, 1.5], "lengths_angstrom": {"Si2–H232": [1.48, 1.48, 1.49, 1.56, 1.96, 2.52, 2.9], "Si10–Si12": [2.34, 2.34, 2.36, 2.34, 2.47, 2.78, 3.02], "Si10–H232": [3.09, 2.74, 2.17, 1.73, 1.58, 1.59, 1.58], "Si12–H232": [4.14, 3.6, 3.02, 2.69, 2.08, 1.66, 1.6]}}}, "hydrogen's_vibrations_in_r²SCAN": {"moving_atoms_with_all_others_held": ["H232"], "harmonic_modes_per_cm": {"start": [653, 685, 2197], "top": ["674i", 704, 1689], "end": [542, 943, 2026]}, "zero_point_energy_to_add_eV": {"barrier": {"H": -0.071, "D": -0.05}, "reverse_barrier": {"H": -0.069, "D": -0.049}, "reaction_energy": {"H": -0.001, "D": -0.001}}}, "rates": {"about": "Estimates as (kT/h) exp(−barrier/kT), with any zero-point term above, and with no entropy or tunnelling. They are for atoms that already lie as at that end, so the supply of a reactant isn't in them. A barrier under 0.15 eV has none, nor has a path with no top between its ends, or an end that is held or that lies over a dip. The isotope ratio is from the harmonic partition functions of the modes above. An error of 0.1 eV is a factor of 18 at 125 °C, and of 6 at 400 °C.", "reverse at 125 °C": {"log10_per_second": {"HSE06": 6.2, "HISS": 4.3, "r²SCAN": 6.5}, "spread_in_decades": 2.2, "rate_over_that_with_D_for_every_moving_H": 2.0}, "reverse at 400 °C": {"log10_per_second": {"HSE06": 9.2, "HISS": 8.0, "r²SCAN": 9.3}, "spread_in_decades": 1.3, "rate_over_that_with_D_for_every_moving_H": 1.6}}, "electrons_in_HSE06": {"gap of Si₀.₇₅Ge₀.₂₅, eV": 0.9, "start": {"iao_charges": {"H232": -0.05, "Si2": 0.01, "Si10": 0.53, "Si12": 0.52}, "hirshfeld_spins": {"Ge41": 0.02, "Ge37": 0.02, "Si42": 0.01, "Si43": 0.01}}, "top": {"iao_charges": {"H232": 0.02, "Si2": -0.04, "Si10": 0.63, "Si12": 0.57}, "hirshfeld_spins": {"Si2": 0.54}, "localised orbitals over the valence edge of Si₀.₇₅Ge₀.₂₅": [{"eV": 0.62, "spin": "down", "filling": 0.0, "largest_shares": {"Si2": 0.33, "Si10": 0.07, "Si21": 0.07, "H232": 0.07}}]}, "end": {"iao_charges": {"H232": -0.16, "Si2": -0.09, "Si10": 0.77, "Si12": 0.77}, "hirshfeld_spins": {"Si2": 0.53}, "localised orbitals over the valence edge of Si₀.₇₅Ge₀.₂₅": [{"eV": 0.6, "spin": "down", "filling": 0.0, "largest_shares": {"Si2": 0.39, "Si10": 0.07}}]}}, "ends_in_HSE06": {"start": [{"atom": "H232", "bonds_angstrom": {"Si2": 1.481}}, {"atom": "Si2", "bonds_angstrom": {"H232": 1.481, "Si10": 2.336, "Si5": 2.345, "Ge24": 2.352}, "bond_angles_degrees": [105.4, 105.9, 108.3, 110.9, 112.3, 113.6]}, {"atom": "Si10", "bonds_angstrom": {"O198": 1.665, "Si2": 2.336, "Si12": 2.336, "Si21": 2.386}, "bond_angles_degrees": [101.9, 105.2, 105.9, 107.1, 113.2, 123.8]}, {"atom": "Si12", "bonds_angstrom": {"O200": 1.646, "Si10": 2.336, "Si11": 2.338, "Ge20": 2.357}, "bond_angles_degrees": [105.1, 108.2, 110.0, 110.7, 111.0, 111.6]}], "end": [{"atom": "H232", "bonds_angstrom": {"Si10": 1.582, "Si12": 1.598}, "bond_angles_degrees": [141.5]}, {"atom": "Si2", "bonds_angstrom": {"Si10": 2.301, "Si5": 2.316, "Ge24": 2.351}, "bond_angles_degrees": [106.6, 112.1, 115.6]}, {"atom": "Si10", "bonds_angstrom": {"H232": 1.582, "O198": 1.635, "Si2": 2.301, "Si21": 2.37}, "bond_angles_degrees": [93.8, 94.1, 103.9, 112.2, 113.1, 129.6]}, {"atom": "Si12", "bonds_angstrom": {"H232": 1.598, "O200": 1.606, "Si11": 2.321, "Ge20": 2.342}, "bond_angles_degrees": [86.6, 104.0, 114.3, 114.7, 115.0, 118.3]}]}, "near_atoms_in_HSE06_angstrom": {"start": {"H232": [-0.84, -1.82, -1.09], "Si10": [1.42, 0.08, -0.19], "Si2": [0.14, -1.87, 0.02], "Si12": [0.16, 2.03, 0.02], "O198": [1.89, 0.14, -1.79], "O200": [-0.92, 2.14, -1.22], "O174": [-2.64, 0.14, -1.43], "Ge24": [-1.14, -1.88, 1.99], "Si144": [-1.66, 1.14, -2.25], "Ge20": [-1.15, 1.99, 1.97], "O217": [-0.5, 0.3, -3.0], "Si18": [-2.52, 0.05, 1.88], "Si153": [1.01, -0.29, -3.09], "Si21": [2.95, 0.02, 1.64], "Si7": [-3.68, 0.03, -0.15], "O185": [0.97, -1.89, -3.14], "Si33": [1.66, 0.04, 3.66], "Si5": [1.39, -3.84, -0.18], "Si11": [1.52, 3.94, -0.02], "O173": [-2.42, -3.79, -1.16], "O231": [1.9, -3.93, -1.77], "Si145": [1.05, -3.49, -3.09], "O188": [2.42, 4.07, -1.39], "H124": [-2.86, 3.9, -1.24], "O218": [-0.47, -4.0, -2.99], "Si135": [-1.61, -4.77, -2.17], "Si6": [0.08, 5.77, 0.03]}, "top, those over 0.1 Å from the start": {"H232": [0.0, 0.0, 0.0], "Si10": [1.56, 0.08, -0.19], "Si2": [0.19, -1.94, 0.1]}, "end, those over 0.1 Å from the start": {"H232": [0.54, 0.82, 0.35], "Si10": [1.59, -0.23, -0.19], "Si2": [0.15, -2.02, 0.03], "Si12": [-0.02, 2.29, 0.06], "O198": [1.83, 0.21, -1.75], "Ge20": [-1.27, 2.05, 2.03], "O185": [1.05, -1.91, -3.04], "Si5": [1.44, -3.93, -0.18]}}, "other_routes_in_r²SCAN": ["Its top lies 0.02 eV over the given one's."], "run_times": ["r²SCAN relaxation in our DFT code (231 atoms): 51 s on 16 vCPUs (AMD EPYC).", "r²SCAN single point with a search for lower states in our DFT code, 4 runs (231 atoms): 155 to 541 s each on 16 vCPUs (AMD EPYC, Intel Xeon, Intel Xeon 6975P-C).", "sketches of the reaction's routes from a model of springs: 6 s on 2 vCPUs (AMD EPYC).", "searches for saddles and their ends with a learned potential, and not DFT (231 atoms): 22 s on one shared H100.", "r²SCAN single point in our DFT code, 4 runs (231 atoms): 103 to 602 s each on 16 vCPUs (Intel Xeon).", "r²SCAN relaxation of a reaction's end in our DFT code, 8 runs (231 atoms): 149 to 479 s each on 16 vCPUs (AMD EPYC, AMD EPYC 9755, Intel Xeon, Intel Xeon 6975P-C).", "r²SCAN elastic band in our DFT code, 2 runs (231 atoms): 754 to 803 s each on 32 vCPUs (AMD EPYC).", "HSE06 relaxation in our DFT code (231 atoms): 279 s on 16 vCPUs (AMD EPYC).", "HSE06 single point with a search for lower states in our DFT code (231 atoms): 31 s on one H200.", "HSE06 relaxation of a reaction's end in our DFT code, 2 runs (231 atoms): 421 to 682 s each on 16 vCPUs (AMD EPYC, Intel Xeon).", "HSE06 elastic band in our DFT code (231 atoms): 7,669 s on 32 vCPUs (AMD EPYC).", "HSE06 single point with a search for lower states in our DFT code, 3 runs (231 atoms): 35 to 36 s each on one H100.", "HISS single point with a search for lower states in our DFT code, 3 runs (231 atoms): 48 to 50 s each on one H100.", "HISS single point with a search for lower states in our DFT code (231 atoms): 48 s on one H200.", "r²SCAN displacements of hydrogen in our DFT code, 3 runs (231 atoms): 276 to 402 s each on 16 vCPUs (AMD EPYC)."]}